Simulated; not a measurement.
{"formula": "Ba2TiOF6", "space_group": "Cc", "property": "point defect", "of": {"defect": "K on Ba's site", "site": ["Ba", "4a", 0, 0.1203, 0]}, "method": {"name": "r²SCAN supercell at one k-point, searched from several starting structures in PBEsol, corrected for its size, and set against HSE06's band edges", "program": "VASP 6.6.1, with our DFT code for the band edges and the permittivity, and pydefect 0.10.1 for the correction", "known_error": "Twenty-four acceptors' levels were 0.26 eV from measured ones on average, and mostly too deep; formation energies were 0.5 eV off for Schottky and Frenkel pairs, nearly all in halides, and a like calculation of neutral oxygen vacancies was 0.8 eV off."}, "notes": ["Charges from +1 to −1 were calculated, in a supercell of 80 atoms whose images lie 11.4 Å apart. There, at one mean-value k-point, away from Γ, VASP relaxed nine defect structures with PBEsol, and then, with r²SCAN, the best at each charge that the defect held. A relaxation stops, often at its first step in the second functional, once it is predicted to gain under 4 meV more in the first or 8 meV in the second, and that gain is counted. One that runs out of steps may have up to 50 meV left. The size correction (after Kumagai and Oba) uses a static permittivity of 10.6 to 13.0 by axis. Of two sites it is on the one that is lowest at a charge of −1, by 0.15 eV in PBEsol. Its other charges were started only there, and on another site its levels may differ.", "Only the nearest neighbours are listed, so longer bonds may be left out.", "The remaining notes are on the crystal's structure and ground state.", "In a wide-gap oxide of Ti, V, Nb, Ta, Mo or W, the gap in r²SCAN is typically 0 to 15% below the measured edge of absorption, by our tests."], "caution": "Some of these results are doubtful; see the notes after them.", "structure": {"cell": {"a": 11.411, "b": 9.306, "c": 7.224, "beta": 126.73}, "sites": [["Ba", "4a", 0, 0.1203, 0], ["Ba", "4a", 0.2027, 0.3265, 0.655], ["Ti", "4a", 0.3767, 0.0063, 0.569], ["O", "4a", 0.3723, 0.0632, 0.7934], ["F", "4a", 0.0018, 0.1456, 0.3719], ["F", "4a", 0.0584, 0.4053, 0.1771], ["F", "4a", 0.1872, 0.0863, 0.8903], ["F", "4a", 0.2814, 0.1823, 0.3906], ["F", "4a", 0.3165, 0.4585, 0.0477], ["F", "4a", 0.4769, 0.1687, 0.209]], "relaxed_in": "r²SCAN", "starting_structure": "a measured one from the Crystallography Open Database"}, "values": {"stable_charges": null, "transition_levels": null, "formation_energy_with_fermi_level_at_valence_band_top_eV": null, "formation_energy_with_fermi_level_in_mid_gap_eV": null}, "ground_state": {"method": "r²SCAN", "program": "our DFT code", "energy_above_hull_meV_per_atom": 7, "magnetic_order": "none"}, "notes_on_the_results": {"notes": ["The band edges are HSE06's, by our DFT code, 5.9 eV apart. Aligned by the mean electrostatic potential, HSE06's valence-band top lies 0.86 eV below r²SCAN's, and its conduction-band bottom 0.58 eV above r²SCAN's, whose gap is 4.42 eV with the supercell's settings. Unless it is said below, a deep level stays put while those edges move, so its depth changes by that edge's shift.", "The defect's levels aren't settled, since at a charge of +1 a run didn't finish or didn't settle.", "The study goes on without counting those runs of the defect, so none of the numbers below is settled. That leaves no calculated state at a charge of +1, though one there may be stable. It may lie far lower, so any formation energy below may be far too high, and any charge beyond those that were calculated is a guess. As the Fermi level rises through the gap, the defect's charge goes from 0 to −1. (0/−1) lies 2.04 eV above the valence-band top and 3.82 eV below the conduction-band bottom: its hole traps itself on a pair of F that were 2.70 Å apart. That comes from the closed shell's own orbital, counted from the band edge, which avoids the self-interaction that spreads such a carrier. This level moves with that edge, so HSE06's shift is no part of its depth. A missing state could only deepen the acceptor level.", "At a charge of −1, it has 10 F at 2.71 to 3.12 Å, where Ba had 10 F at 2.65 to 3.00 Å. At a charge of 0 the defect has the trapped hole. It is shared by two F, which close from 2.70 to 2.00 Å and hold 49% and 48% of its orbital.", "Formation energy, not settled: 0.99 eV with the Fermi level in mid-gap (1.88 eV at the valence-band top and −1.94 eV at the conduction-band bottom), under the conditions of growth that favour the defect most, with chemical potentials, counted from the elements at 0 K, of −3.25 eV for K and −6.76 eV for Ba, in equilibrium with O₂ gas at 1000 K and 1 bar, solid BaF₂ from the Materials Project, solid BaTiOF₄ from the Materials Project and solid K₂TiF₆ from the Materials Project. Where the energy is below zero, the defect would form until it had moved the Fermi level. These energies put the crystal 7 meV per atom above its competing phases of other formulas, which is within the functional's error, so it is taken as level with them, which narrows the chemical potentials' range or fixes them.", "At a charge of 0 the defect can capture an electron from the conduction-band bottom, which frees 3.82 eV. Its luminescence isn't settled, since its levels aren't, so these numbers are only for information. The atoms then move, by 4.9 amu^½ Å in mass-weighted distance, and give 2.30 eV to phonons, so the emission peaks at 1.53 eV. Of that relaxation, 0.48 eV is the correction for the cell's size, mostly for the ions' polarisation beyond it. The motion and its forces are only those within the cell. By the forces that set off that motion, the phonons' mean energy is 51 meV, and so the Huang–Rhys factor is 45. That makes the band 0.80 eV wide at half its height in the cold, and 0.93 eV at 300 K. The two states' parabolas cross 0.25 eV up, which is the classical barrier to capture without light. Any error in HSE06's gap passes into these energies.", "At a charge of +1 at least one starting structure didn't settle, or rearranged the whole cell, and is left out."]}, "run_times": {"this_property": ["Our DFT code, r²SCAN single point (20 atoms, 32 k-points): 17 s on 4 vCPUs (AMD EPYC).", "Our DFT code, HSE06 single point with band energies (20 atoms, 18 k-points, bands at 2 k-points): 73 s on 16 vCPUs (AMD EPYC).", "Our DFT code, r²SCAN single point with band energies (20 atoms, 60 k-points, bands at 4 k-points): 47 s on 4 vCPUs (AMD EPYC).", "Our DFT code, r²SCAN DFPT Γ-point phonons, permittivity and Born charges with their ground state (20 atoms, 32 k-points, further k-points of its own for the field's response): 53 s on 16 vCPUs (AMD EPYC).", "pydefect, finite-size charge corrections, 16 runs: 2 to 4 s each on 4 vCPUs (AMD EPYC), summing to 38 s.", "Its runs, timed or not, include those on the perfect crystal, and any on an element, but not those behind its hull of competing phases."]}}